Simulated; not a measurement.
{"formula": "Na2YMoF8", "space_group": "P2/m", "property": "band gap", "method": {"name": "HSE06, without phonons or spin–orbit coupling", "program": "dft", "known_error": "In our one test on a magnet of a 4d or 5d metal HSE06's gap was about 2 eV wider than the measured one, and in 44 magnetic insulators of 3d metals it missed by 0.7 eV on average."}, "notes": ["Whether the gap is direct is judged in the zone of the magnetic cell, which is twice as large as the crystal's primitive cell and folds its bands.", "Excitations within a partly filled d shell can absorb light far below this gap.", "An atomic sphere holds only a third to three quarters of a 4d or 5d ion's spin.", "The remaining notes are on the crystal's structure and ground state.", "The gap in r²SCAN+U may be too narrow, but a U on Mo or W can also open a gap in a crystal that is really a metal.", "r²SCAN+U can choose the wrong magnetic order, or give one to a crystal that really has none."], "structure": {"cell": {"a": 3.952, "b": 7.224, "c": 5.422, "beta": 93.08}, "sites": [["Na", "2i", 0, 0.2593, 0], ["Y", "1g", 0.5, 0, 0.5], ["Mo", "1h", 0.5, 0.5, 0.5], ["F", "2m", 0.0186, 0, 0.2674], ["F", "2n", 0.0753, 0.5, 0.2661], ["F", "4o", 0.446, 0.2613, 0.7261]], "relaxed_in": "r²SCAN+U (U = 2.7 eV on Mo)", "starting_structure": "a calculated one from the Alexandria database"}, "values": {"band_gap_eV": 4.1, "gap_type": "indirect, but nearly direct", "least_direct_gap_eV": 4.12, "sizes_of_the_largest_moments_within_atomic_spheres_μB": {"Mo": 1.74}}, "ground_state": {"method": "r²SCAN+U", "program": "dft", "energy_above_hull_meV_per_atom": 60, "band_gap_eV": 4.12, "magnetic_order": "antiferromagnetic"}, "run_times": {"this_property": ["HSE06 single point with band energies (24 atoms, 24 k-points, bands at 3 k-points, spin-polarised): 73 s on 16 vCPUs (Intel Xeon).", "PBEsol+U single point (24 atoms, 12 k-points, spin-polarised): 14 s on 4 vCPUs (Intel Xeon).", "HSE06 single point (24 atoms, 24 k-points, spin-polarised): 53 s on 16 vCPUs (Intel Xeon).", "Together these used 35 vCPU-minutes."]}}